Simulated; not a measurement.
{"step": "Al(C2H5)(Cp)* → Al(C2H5)* + (Cp)*", "abbreviations": {"Cp": "cyclopentadienyl, C5H5"}, "face": "θ-CuAl₂(001)", "about": "Part of a network of reactions for the thermal atomic layer deposition of CuAl2 on itself. The slab was cut from the crystal at rev-vdW-DF2's lattice (a = 6.044, c = 4.870 Å), and is 7.1 Å thick, with its lowest 55% of atoms held and Al outermost. In rev-vdW-DF2 it had the lowest surface energy of 29 endings of 9 low-index faces that aren't polar, each in its smallest cell, at chemical potentials midway between those of the film's equilibria with its two neighbouring solids. In rev-vdW-DF2's tests of this slab with Cl, CO and an adatom, a finer k-mesh than the energies' moved an energy of adsorption by up to 0.07 eV (5.8%), a wider cell (where the site was the same) by 0.02 eV (1.8%), and more held layers by 0.10 eV (8.0%), where the percentages are of those energies' mean size. The film is taken to be this form of the crystal, though it may grow in another, or be amorphous.", "method": "Plane-wave PAW DFT in our DFT code. rev-vdW-DF2 made the structures and vibrations, from starts that learned potentials proposed, and r²SCAN+rVV10, optB88-vdW and RPBE are single points on those structures. optB88-vdW is close kin to rev-vdW-DF2, so their agreement shows little, and RPBE has no dispersion, so it binds large fragments too weakly. A star marks what is adsorbed. Each fragment is alone in its cell on a clean face, where a film that grows is crowded and rough. Energies are electronic, with no zero-point energy unless they say so. The slab is Al64Cu24, with its lowest 48 atoms held, in a cell of 1.46 nm² by 27.5 Å, with a dipole correction. Its k-mesh is 3×3 for structures and 3×3 for energies, which are extrapolated from a Gaussian smearing of 0.2 eV. Each energy had a search for lower electronic states. rev-vdW-DF2's also tested for a magnet, and the other methods have spin only where it found one. Wavenumbers are with the slab held still, so by the reduced mass the stretch of a bond to one of its atoms is too low, by up to about half where that atom is much the lighter. Reactants and products are each at their lowest found, and apart, from runs that aren't among those timed here. Atoms count as bonded within 1.22 times the sum of their covalent radii plus 0.1 Å, and hollows of different stacking aren't told apart.", "search": "The learned potential PET-MAD began 32 scans, and refined the lowest, which it also tried at 24 other places. Another learned potential climbed from 32 copies of the lowest tops. DFT tried 4 of the lowest paths, and a lower one may exist. Moves between sites and conformers are taken to be faster than the step. One calculator jumped between all these structures, which is the likely cause of any warning on its trajectory's energy.", "known_errors": ["Against 15 barriers of small molecules on Ru, Rh, Ir and NiAl, derived from measurements (three are those of functionals that match molecular beams, one of them RPBE), the mean absolute error was 0.41 eV (46% of the mean size) in rev-vdW-DF2, 0.50 (55%) in r²SCAN+rVV10, 0.35 (39%) in optB88-vdW and 0.16 (18%) in RPBE. On average rev-vdW-DF2 put the 7 from the gas 0.56 eV (77%) too low, the 5 splittings on the surface 0.29 eV (31%) too low and the 3 recombinations 0.28 eV (22%) too high. In rev-vdW-DF2, 29 differences between them of over 0.2 eV (0.87 on average) were 58% off, and 86% had the right sign. So rev-vdW-DF2 missed our pass mark (0.2 eV and 25%, with differences under 50% off and 85% right in sign). RPBE met it. Trends between faces are barely tested. No measured case had a halogen, a precursor or a large ligand, or was on Mo or a silicide.", "In all 26 whole reactions that were checked against tabulated enthalpies (of metal halides, carbonyls and RuO₄), all four methods put the way from the gaseous precursor to the film too far uphill, by a mean 1.6 to 1.9 eV a molecule (47% to 57% of the mean size). Their spread doesn't show this error, and how it's shared among the steps is unknown.", "A random 162 steps were searched again on PET-MAD alone, about three times as hard and from another seed. In rev-vdW-DF2 its top was over 0.1 eV lower (about 14% of a typical barrier) in 24, and that much higher in 11. Only 10 of the lower ones were converged saddles that lead to the products, and those were at most 0.5 eV lower.", "As a test of the program alone, VASP made r²SCAN+rVV10 single points on the same structures for 1099 steps of smaller fragments without spin. Its barriers differed from our DFT code's by a mean 0.004 eV (0.6% of their mean size), and by at most 0.03."], "outcome": "The top is a saddle that was converged on DFT's forces, with a negative curvature along its mode. DFT relaxations from its two sides gave the structures before and after it. Those could stop at 0.05 eV/Å, so either may be a shelf and no true minimum. The Al–C distance is already 2.66 Å in the minimum before this saddle, as such a bond is stretched in the reactant too.", "top_above_the_reactants_eV": {"rev-vdW-DF2": 0.03, "r²SCAN+rVV10": 0.04, "optB88-vdW": 0.02, "RPBE": -0.01, "range": "0.05 eV, of values near zero (0.02 eV without RPBE)"}, "reaction_energy_eV": {"rev-vdW-DF2": -0.2, "r²SCAN+rVV10": -0.19, "optB88-vdW": -0.09, "RPBE": -0.36, "range": "0.27 eV, 129% of their mean size (0.11 eV without RPBE)", "signs": "agree"}, "rates": {"about": "By transition-state theory, at kT/h over the highest in free energy of the top and the two sides, with no tunnelling, diffusion or count of equivalent paths. Where two fragments meet, a constant is per site, and is to be multiplied by both coverages. The adsorbate's atoms vibrate harmonically on a rigid slab, with imaginary modes and those under 50 cm⁻¹ raised to that, which understates the entropy of what is loosely bound.", "°C": [200, 300, 400], "forward": {"rev-vdW-DF2_zero_point_change_to_the_top_eV": 0.0, "rev-vdW-DF2_prefactor_over_the_top_at_300_°C_per_s": "2.5e+12", "log10_rate_constant_per_s": {"rev-vdW-DF2": [12.1, 12.2, 12.2], "r²SCAN+rVV10": [11.9, 12.0, 12.1], "optB88-vdW": [12.2, 12.2, 12.2], "RPBE": [12.5, 12.5, 12.5], "range": [0.6, 0.5, 0.4], "range_without_RPBE": [0.3, 0.2, 0.1]}}, "backward": {"rev-vdW-DF2_zero_point_change_to_the_top_eV": -0.03, "rev-vdW-DF2_prefactor_over_the_top_at_300_°C_per_s": "4.7e+10", "log10_rate_constant_per_s": {"rev-vdW-DF2": [8.6, 8.9, 9.1], "r²SCAN+rVV10": [8.5, 8.8, 9.1], "optB88-vdW": [9.8, 9.9, 10.0], "RPBE": [7.2, 7.8, 8.2], "range": [2.6, 2.1, 1.8], "range_without_RPBE": [1.3, 1.1, 0.9]}}}, "in_rev-vdW-DF2": {"apart": {"Al(C2H5)(Cp)*": "Al to 2 Al; C to 1 Al (×3)", "Al(C2H5)*": "Al to 4 Al and 1 Cu", "(Cp)*": "C to 1 Al"}, "along_the_path": {"before": {"eV_against_the_top_on_the_structures_mesh": 0.0, "parting_Al1–C11_Å": 2.66, "bonded": "Al to 2 Al; C to 1 Al (×3)"}, "top": {"eV_against_the_top_on_the_structures_mesh": 0.0, "parting_Al1–C11_Å": 2.83, "bonded": "Al to 3 Al; C to 1 Al (×3)"}, "after": {"eV_against_the_top_on_the_structures_mesh": -0.15, "parting_Al1–C11_Å": 4.5, "bonded": "Al to 4 Al; C to 1 Al (×3)"}}, "at_the_top": {"bonds_to_the_slab_Å": {"Al1–Al(s)": [2.58, 2.59, 3.13], "C9–Al(s)": [2.03], "C15–Al(s)": [2.06], "C17–Al(s)": [2.05]}, "own_bonds_Å": {"Al1–C2": 1.99, "C2–C5": 1.54, "C9–C11": 1.48, "C11–C13": 1.37, "C13–C15": 1.48, "C9–C17": 1.55, "C15–C17": 1.55}, "bader_charge_e": "not given, as its basins were doubtful", "work_function_eV": {"clean": 4.06, "with_it": 3.98}, "largest_move_of_a_slab_atom_Å": 0.69, "wavenumbers_cm-1": "7 35 50 95 122 144 150 192 198 218 245 267 333 363 530 568 584 594 690 724 765 839 847 892 895 899 926 953 975 983 990 1027 1068 1131 1153 1205 1211 1228 1302 1363 1395 1440 1451 1474 2814 2916 2918 2953 2956 2960 2969 2979 3072 3093", "structure_Å": "Al1 0.00 0.00 2.14; C2 -0.18 0.68 4.01; H3 0.37 0.02 4.71; H4 0.32 1.66 4.05; C5 -1.65 0.82 4.44; H6 -1.75 1.22 5.46; H7 -2.18 -0.15 4.42; H8 -2.21 1.49 3.77; C9 -0.38 -3.84 2.09; H10 -1.19 -4.51 2.44; C11 -0.08 -2.70 2.99; H12 -0.83 -2.19 3.58; C13 1.27 -2.45 3.00; H14 1.77 -1.69 3.60; C15 1.99 -3.39 2.11; H16 2.97 -3.70 2.48; C17 0.99 -4.55 1.86; H18 1.12 -5.32 2.65; Al(s) 1.74 0.34 0.27; Al(s) -1.73 -0.43 0.26; Al(s) -0.39 2.26 0.01; Al(s) -0.99 -3.16 0.28; Al(s) 2.40 -2.51 0.29; Al(s) 1.36 -5.51 0.09"}}, "doubts": ["Some of these results are doubtful; see the notes after them."], "notes_on_the_results": {"doubts": ["On a rigid slab the saddle has no imaginary mode, so its lowest one is left out of the rates."]}, "run_times": ["a search for a fragment's poses with the learned potential PET-MAD (106 atoms): 1,372 s on 16 vCPUs (Intel Xeon).", "a search for a step's saddles with the learned potential PET-MAD (106 atoms): 1,380 s on 16 vCPUs (Intel Xeon).", "rev-vdW-DF2 search for a saddle and its ends in our DFT code, with the learned potential PET-MAD choosing the steps, 4 runs (106 atoms): 351 to 6,861 s each on 16 vCPUs (AMD EPYC, Intel Xeon).", "rev-vdW-DF2 relaxation of a slab in our DFT code (88 atoms): 45 s on 16 vCPUs (AMD EPYC).", "rev-vdW-DF2 single point on a slab in our DFT code, with a search for lower electronic states, 3 runs (88 to 106 atoms): 40 to 1,056 s each on 16 vCPUs (AMD EPYC, Intel Xeon).", "r²SCAN+rVV10 single point on a slab in our DFT code, with a search for lower electronic states, 2 runs (88 to 106 atoms): 124 to 535 s each on 16 vCPUs (AMD EPYC, Intel Xeon).", "optB88-vdW single point on a slab in our DFT code, with a search for lower electronic states, 2 runs (88 to 106 atoms): 56 to 137 s each on 16 vCPUs (AMD EPYC, Intel Xeon).", "RPBE single point on a slab in our DFT code, with a search for lower electronic states, 2 runs (88 to 106 atoms): 32 to 53 s each on 16 vCPUs (AMD EPYC).", "searches for saddles and their ends with a learned potential, and not DFT (106 atoms): 13 s on one shared H100.", "rev-vdW-DF2 force constants of an adsorbate by finite differences in our DFT code, 3 runs (106 atoms): 833 to 2,335 s each on 16 vCPUs (AMD EPYC, Intel Xeon)."]}